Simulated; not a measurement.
{"formula": "C4H20MnN4Te2", "space_group": "C2/c", "property": "vacancy", "of": {"defect": "C vacancy", "site": ["C", "8f", 0.1843, 0.2131, 0.1469], "charge": 0}, "method": {"name": "r²SCAN+rVV10 supercell, relaxed in a fixed cell", "program": "dft", "known_error": "In 25 pure metals the vacancy's energy was 0.3 eV from the measured one on average and up to 1.1 eV off, and five vacancies other than O's in compounds with a gap were 0.2 to 1.1 eV too low; no alloy or metallic compound was checked, and of magnetic compounds only two oxides, whose O vacancies were 0.3 and 0.9 eV too high."}, "notes": ["It is in an antiferromagnetic supercell of 124 atoms that repeats every 9.3 Å.", "Only the neutral defect was calculated, though in a crystal with a gap a charged one may cost less.", "An element's sites are numbered in the order in which the structure lists them.", "The values leave out spin–orbit coupling.", "The remaining notes are on the crystal's structure and ground state.", "Without a U, the gap in r²SCAN+rVV10 of a compound with moments on an open d shell can be several times too narrow.", "r²SCAN+rVV10 can choose the wrong magnetic order, or give one to a crystal that really has none."], "caution": "Some of these results are doubtful; see the notes after them.", "structure": {"cell": {"a": 17.486, "b": 6.2, "c": 11.919, "beta": 109.7}, "sites": [["N", "8f", 0.0644, 0.2031, 0.4008], ["N", "8f", 0.106, 0.2377, 0.0497], ["H", "8f", 0.0333, 0.3439, 0.3727], ["H", "8f", 0.0585, 0.1161, 0.3253], ["H", "8f", 0.0802, 0.3783, 0.0643], ["H", "8f", 0.1159, 0.259, 0.9706], ["H", "8f", 0.1639, 0.2978, 0.5506], ["H", "8f", 0.1714, 0.3805, 0.4118], ["H", "8f", 0.1733, 0.2064, 0.2316], ["H", "8f", 0.1859, 0.1055, 0.4559], ["H", "8f", 0.2133, 0.0625, 0.1366], ["H", "8f", 0.2265, 0.3455, 0.1504], ["Mn", "4a", 0, 0, 0], ["C", "8f", 0.1512, 0.2509, 0.4577], ["C", "8f", 0.1843, 0.2131, 0.1469], ["Te", "8f", 0.0692, 0.2737, 0.7178]], "relaxed_in": "r²SCAN+rVV10", "starting_structure": "a calculated one from the Materials Project"}, "values": {"formation_energy_with_its_atom_put_in_its_element_eV": 0.19, "the_same_with_no_atom_moved_eV": 8.2, "element_as": "graphite (space group P6_3/mmc)", "change_of_net_moment_muB": 0.0}, "ground_state": {"method": "r²SCAN+rVV10", "program": "dft", "energy_above_hull_meV_per_atom": 59, "magnetic_order": "antiferromagnetic"}, "notes_on_the_results": {"notes": ["Of the sites that DFT relaxed, the cheapest is C2.", "Relaxing moves the nearest atoms: 3 H by between 0.39 Å inwards and 0.40 Å outwards. That counts only the distance from the site, and the whole move is up to 1.64 Å. The distances that shorten by 0.4 Å or more, to under 3.6 Å, are 1 H–N from 2.15 to 1.01 Å, 1 H–H from 1.76 to 0.75 Å, 1 H–Mn from 4.32 to 2.84 Å, 1 H–Te from 3.75 to 2.96 Å, 1 H–Te from 4.94 to 3.60 Å, 2 H–H from 2.42 to 1.64 Å and 21 more, which may include new bonds.", "The crystal's gap in r²SCAN+rVV10 is 1.48 eV, and the vacancy leaves no level deep in it, and no free electrons or holes. Its filled levels lie in the valence band or near it, so any electrons that it frees lie that low, which doesn't rule out a deep donor.", "A learned potential (PET-OMat) gave DFT its first guess. It also pushed the atoms around this vacancy to look for other minima, and the lowest that it reached in that way led DFT to the same energy as another starting structure. Also relaxed: C2 from the undistorted crystal, 2.14 eV higher (its largest move is H's 2.11 Å and its shortest new contact is H–H at 0.75 Å). A further site was relaxed only with that potential, which puts C1 higher, though it can misrank them.", "The crystal lies above a mixture that has elemental C, so C's chemical potential in it may be above the element's, which would raise the energy by as much."]}, "run_times": {"this_property": ["The learned potential PET-OMat, relaxations of a supercell with a vacancy (123 atoms, 2 defect positions): 7.8 min on 16 vCPUs (AMD EPYC).", "r²SCAN+rVV10 relaxation in a fixed cell, 4 runs (8 k-points, spin-polarised): from 60 s (124 atoms, 6 steps) to 4.7 min (123 atoms, 36 steps) on 16 vCPUs (AMD EPYC), summing to 9.2 min.", "r²SCAN+rVV10 single point, 4 runs (spin-polarised): from 16 s (62 atoms, 16 k-points) to 62 s (123 atoms, 18 k-points) on 16 vCPUs (AMD EPYC), summing to 2.2 min.", "Together these used 5.1 vCPU-hours.", "Its runs, timed or not, include those on the perfect crystal, but not any shared ones behind its element's energy."]}}